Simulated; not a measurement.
{"formula": "K3Zn2O4", "space_group": "C2/c", "property": "electric field gradients and quadrupole couplings", "method": {"name": "r²SCAN", "program": "dft", "known_error": "In our tests on 74 crystals, none a known magnet or with a U, 83 quadrupole couplings lay typically 10% from the measured ones, but small ones can be far off, and in four salts with nearly degenerate d orbitals Fe's Mössbauer splittings were mostly 1.6 to 3 times too large."}, "notes": ["The gradients are for atoms at rest. Vzz is the tensor's principal value of largest size. A coupling is the size of eQVzz/h, for the isotope's tabulated quadrupole moment Q (Stone, IAEA, INDC(NDS)-0833, 2021). A site's number counts its element's sites in the structure's order.", "The gradients are those of the magnetic state, whose order, uneven filling of the orbitals or slight distortion can give a site a gradient or an asymmetry that the structure's symmetry forbids. Where it makes a site's atoms differ, the largest is given. An NQR line leaves out the hyperfine field of that order, which would split it."], "caution": "The crystal's structure or ground state is in some doubt; see the notes after the results.", "values": {"sites": {"K1": {"Vzz_1e21_V_per_m2": -3.9, "asymmetry": 0.12, "isotope": "39K", "quadrupole_coupling_size_MHz": 5.68, "highest_NQR_line_MHz": 2.85}, "K2": {"Vzz_1e21_V_per_m2": -1.71, "asymmetry": 0.35, "isotope": "39K", "quadrupole_coupling_size_MHz": 2.49, "highest_NQR_line_MHz": 1.27}, "Zn": {"Vzz_1e21_V_per_m2": -2.59, "asymmetry": 0.61, "Vzz_axis": "at 23° to its shortest bond (to O)", "isotope": "67Zn", "quadrupole_coupling_size_MHz": 7.64, "highest_NQR_line_MHz": 2.16}, "O1": {"Vzz_1e21_V_per_m2": -5.54, "asymmetry": 0.8, "isotope": "17O", "quadrupole_coupling_size_MHz": 3.43, "highest_NQR_line_MHz": 0.937}, "O2": {"Vzz_1e21_V_per_m2": 9.01, "asymmetry": 0.39, "isotope": "17O", "quadrupole_coupling_size_MHz": 5.57, "highest_NQR_line_MHz": 1.63}}}, "structure": {"cell": {"a": 11.632, "b": 8.898, "c": 5.608, "beta": 92.36}, "sites": [["K", "4e", 0, 0.1001, 0.25], ["K", "8f", 0.1152, 0.3587, 0.538], ["Zn", "8f", 0.2091, 0.1163, 0.9261], ["O", "8f", 0.1332, 0.3067, 0.0204], ["O", "8f", 0.1721, 0.0641, 0.5968]], "relaxed_in": "r²SCAN", "starting_structure": "a calculated one from the Alexandria database"}, "ground_state": {"method": "r²SCAN", "program": "dft", "energy_above_hull_meV_per_atom": 53, "magnetic_order": "ferromagnetic"}, "notes_on_the_results": {"notes": ["At K1, K2, O1 and O2, a coarser mesh of k-points may change the gradient by up to a quarter, or by 0.04 × 10²¹ V/m² where it is small.", "The remaining notes are on the crystal's structure and ground state.", "DFT often gives a metal weak moments that the real one lacks, so this one's may not be real.", "The crystal's carriers and moments are those of holes in its anions' p bands. A functional without exact exchange spreads such holes too far, and so can a hybrid on the same symmetric structure. A real crystal would probably trap them, on single anions or in bonds between two, and not be a magnetic metal."]}, "run_times": {"this_property": ["r²SCAN single point with electric field gradients, 2 runs (18 atoms, spin-polarised): 1.9 min (336 k-points) and 3.0 min (686 k-points) on 16 vCPUs (Intel Xeon)."]}}